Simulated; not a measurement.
{"title": "The binding of Mn–Cl pairs in Cu", "host": {"structure": "face-centred cubic", "space_group": "Fm-3m (225)", "sites_in_the_supercell": 108, "its_shortest_side_Å": 10.7}, "method": "Plane-wave PAW DFT in VASP 6.6.1, at 0 K and with no zero-point energy, in one periodic supercell of the ideal crystal. The learned potential PET-MAD proposed starts, and r²SCAN relaxed them. PBEsol and RPBE are single points on those structures, scaled to each one's own volume, and might themselves prefer others. All three share r²SCAN's corrections for a denser k-mesh and for elastic images. Relaxations were at a fixed lattice, at 420 eV on a 2×2×2 shifted mesh. The pairs' began shaken, and any symmetry that they nearly ended with was then made exact. The guests' values are from final single points at 500 eV, on a 4×4×4 shifted mesh, with Gaussian smearing of 0.2 eV extrapolated to none. The denser mesh is 6×6×6 shifted, with r²SCAN's density held, so VASP warns of its stress and forces, which aren't used. The potential relaxed 16 placings of the pair, and r²SCAN 4 of those: the nearest few, and the potential's lowest. So a lower form, or a bound one further apart, can have been missed. Sites are compared without the correction for images, with a replaced atom going to the bulk. Alone, Mn was relaxed with spin. The pairs were relaxed with spin, from one set of starting moments. A run with spin began with a few cycles of PBEsol+U, which aren't meant to converge, so that its moments started full. No value has a U.", "definitions": "A binding energy is the total energy of the two lone guests' cells, less that of the pair's cell and the perfect one, so it's positive where they attract. It's corrected for each cell's elastic energy with its periodic images, by point dipoles in an anisotropic continuum, from r²SCAN's stresses and stiffness in all three methods. Each guest is on the site that r²SCAN found lowest for it alone, of those listed as tried, and may shift in a pair. Only the lowest place of each sort is given, and another, such as a second kind of void, can lie within 0.03 eV. The host lacks only the atoms that the guests replace. No further vacancy, antisite or third guest takes part, and nothing precipitates, though any of those may lie far lower. Spins are collinear, with no spin–orbit coupling. A relaxation volume is that by which the free crystal would swell, and a moment is that in the atom's own sphere. A guest's neighbours are the host's atoms up to 0.35 Å beyond its nearest. A lone guest's offset of under 0.1 Å from its site may only be left from a shaken start.", "lab_check": "Pairs of two substitutional guests narrowly missed one of our marks against measurements. For five first-neighbour pairs of In in Cu and Ag, measured by perturbed angular correlation (tabulated by Baumvol et al., Phys. Rev. B 22, 5115), r²SCAN's mean error is 0.032 eV, or 29% of their mean binding, where the mark was 30%. But its mean error in their differences is 78% of the mean difference, where the mark was 70%. The sign is right in those five, and in five of six others of In in Ag (measured by Sternik and Królas). The sixth, In–Mn, attracts in the lab, while r²SCAN finds next to no binding. No other host, and no non-metal guest, was checked.", "known_errors": "The cell's size is probably the largest error. Going from 108 to 256 atoms moved r²SCAN's binding energy of the closest pair by 0.004 eV (2%) for Al–Al in Cu and 0.005 (10%) for Cu–Cu in Al, but by 0.08 (48%) for Ti–O in Al, whose greatest fell by 0.06 (60%). So one of under about 0.1 eV may be the cell's, even where the methods agree. Relaxing at the coarser settings can leave 0.02 eV, which is 20% of a weak binding of 0.1 eV. In five cases, denser meshes moved r²SCAN's by up to 0.024 eV (at most 14% of a case's largest), and the other two methods', with the shared correction, by up to 0.04 (at most 42%). In two, a higher cutoff with harder datasets moved them by up to 0.008 eV (5%). Those tests moved a lone guest's relaxation volume by up to 1.3 Å³ (20%). A harder search with the same potential, from another seed, found no lower pair in 6 of 6 cases. All these tests were in Al or Cu, but for one of the self-consistent mesh in Mo. Halving the smearing moves a binding energy by 0.005 eV on average (5% of a weak one), and by up to 0.025. No second code has repeated these values.", "host's_volume_per_atom_Å³": {"r²SCAN": 11.39, "PBEsol": 11.31, "RPBE": 12.41}, "lone_guests_in_r²SCAN": {"Mn": {"site": "in place of Cu", "neighbours_Å": "12 Cu at 2.56", "off_its_site_Å": 0.0, "Bader_charge": 0.72, "moment_μB": 3.93, "relaxation_volume_Å³": 3.6, "principal_elastic_dipoles_eV": [3.7, 3.7, 3.7]}, "Cl": {"site": "in place of Cu", "other_sites_tried_eV_above_it": {"between the sites": 2.42}, "neighbours_Å": "2 Cu at 2.59, 3 Cu at 2.60, 2 Cu at 2.62, 2 Cu at 2.63, 1 Cu at 2.64, 2 Cu at 2.65", "off_its_site_Å": 0.04, "Bader_charge": -0.61, "relaxation_volume_Å³": 8.8, "principal_elastic_dipoles_eV": [8.9, 9.0, 9.0]}}, "pairs": [{"distance_Å": 2.45, "binding_energy_eV": {"r²SCAN": 0.074, "PBEsol": 0.062, "RPBE": 0.069}, "of_which_the_corrections_eV": {"for_images": 0.015, "to_the_densest_mesh": -0.003}, "r²SCAN": {"their_sites'_distance_Å": 2.53, "shared_neighbours": 4, "change_in_relaxation_volume_Å³": 0.2, "host's_largest_move_Å": 0.14, "Mn": {"neighbours_Å": "1 Cu at 2.53, 4 Cu at 2.55, 2 Cu at 2.57, 4 Cu at 2.64", "off_its_site_Å": 0.03, "Bader_charge": 0.77, "moment_μB": 3.95}, "Cl": {"neighbours_Å": "2 Cu at 2.61, 4 Cu at 2.62, 4 Cu at 2.67, 1 Cu at 2.72", "off_its_site_Å": 0.1, "Bader_charge": -0.64, "moment_μB": 0.02}}}, {"distance_Å": 3.74, "binding_energy_eV": {"r²SCAN": -0.051, "PBEsol": -0.043, "RPBE": -0.029}, "of_which_the_corrections_eV": {"for_images": 0.012, "to_the_densest_mesh": -0.003}, "r²SCAN": {"their_sites'_distance_Å": 3.57, "shared_neighbours": 4, "change_in_relaxation_volume_Å³": 0.2, "host's_largest_move_Å": 0.1, "Mn": {"neighbours_Å": "4 Cu at 2.55, 8 Cu at 2.57", "off_its_site_Å": 0.03, "Bader_charge": 0.71, "moment_μB": 3.93}, "Cl": {"neighbours_Å": "4 Cu at 2.53, 4 Cu at 2.63, 4 Cu at 2.71", "off_its_site_Å": 0.14, "Bader_charge": -0.6, "moment_μB": 0.0}}}, {"distance_Å": 4.44, "binding_energy_eV": {"r²SCAN": 0.012, "PBEsol": 0.033, "RPBE": 0.029}, "of_which_the_corrections_eV": {"for_images": 0.013, "to_the_densest_mesh": -0.004}, "r²SCAN": {"their_sites'_distance_Å": 4.37, "shared_neighbours": 2, "change_in_relaxation_volume_Å³": -0.1, "host's_largest_move_Å": 0.1, "Mn": {"neighbours_Å": "2 Cu at 2.53, 3 Cu at 2.55, 4 Cu at 2.56, 3 Cu at 2.57", "off_its_site_Å": 0.02, "Bader_charge": 0.72, "moment_μB": 3.91}, "Cl": {"neighbours_Å": "2 Cu at 2.58, 2 Cu at 2.59, 1 Cu at 2.60, 2 Cu at 2.62, 1 Cu at 2.63, 2 Cu at 2.64, 2 Cu at 2.65", "off_its_site_Å": 0.05, "Bader_charge": -0.61, "moment_μB": 0.0}}}, {"distance_Å": 4.99, "binding_energy_eV": {"r²SCAN": 0.028, "PBEsol": 0.04, "RPBE": 0.043}, "of_which_the_corrections_eV": {"for_images": 0.014, "to_the_densest_mesh": -0.002}, "r²SCAN": {"their_sites'_distance_Å": 5.05, "shared_neighbours": 1, "change_in_relaxation_volume_Å³": -0.1, "host's_largest_move_Å": 0.1, "Mn": {"neighbours_Å": "1 Cu at 2.49, 1 Cu at 2.54, 6 Cu at 2.55, 4 Cu at 2.57", "off_its_site_Å": 0.02, "Bader_charge": 0.73, "moment_μB": 3.92}, "Cl": {"neighbours_Å": "1 Cu at 2.49, 4 Cu at 2.59, 2 Cu at 2.62, 4 Cu at 2.66, 1 Cu at 2.68", "off_its_site_Å": 0.08, "Bader_charge": -0.61, "moment_μB": 0.0}}}], "greatest_binding_energy_of_these_eV": {"r²SCAN": 0.074, "PBEsol": 0.062, "RPBE": 0.069}, "the_methods'_agreement": {"the_closest_form": "attracts in r²SCAN, PBEsol and RPBE", "each_method's_lowest_form": "attracts in r²SCAN, PBEsol and RPBE", "methods_that_prefer_another_form_than_r²SCAN's_by_over_0.02_eV": "none"}, "pairing_constant": {"about": "The number of pairs over the product of the lone guests' numbers, all three counted per host atom, in a dilute solution at equilibrium. It's summed over the listed forms that bind, each by its number of orientations, and has no vibrational or magnetic entropy, so it's good only to an order of magnitude at best. It's less sure where a lone guest rattles on its site, as F does in Cu, whose 24 orientations could as well count as one. The guests may not move fast enough to reach it.", "log10_at_100_°C": {"r²SCAN": 2.3, "PBEsol": 2.3, "RPBE": 2.3}, "log10_at_400_°C": {"r²SCAN": 2.0, "PBEsol": 2.0, "RPBE": 2.0}}, "atoms_near_r²SCAN's_lowest_pair_Å": "Mn 0.00 0.00 0.00; Cl 1.73 -1.73 0.00; Cu -1.79 1.79 0.00; Cu -1.79 -0.02 1.82; Cu 0.02 1.79 1.82; Cu -1.79 -0.02 -1.82; Cu 0.02 1.79 -1.82; Cu 1.83 1.80 0.00; Cu -1.80 -1.83 0.00; Cu 3.65 0.04 0.00; Cu -0.04 -3.65 0.00; Cu 1.84 0.06 1.90; Cu 1.84 0.06 -1.90; Cu -0.06 -1.84 1.90; Cu -0.06 -1.84 -1.90; Cu 1.81 -3.66 1.85; Cu 1.81 -3.66 -1.85; Cu 3.66 -1.81 1.85; Cu 3.66 -1.81 -1.85; Cu 3.66 -3.66 0.00", "run_times": ["a reference's energy against its size, by r²SCAN in VASP (1 atoms): 138 s on 32 vCPUs (AMD EPYC).", "a reference's energy against its size, by PBEsol in VASP (1 atoms): 50 s on 32 vCPUs (AMD EPYC).", "a reference's energy against its size, by RPBE in VASP (1 atoms): 55 s on 32 vCPUs (AMD EPYC).", "a relaxation by r²SCAN at the quick settings, in VASP, 11 runs (108 to 109 atoms): 539 to 7,897 s each on 32 vCPUs (AMD EPYC, Intel Xeon).", "the strained host, for its stiffness, by r²SCAN in VASP, 6 runs (1 atoms): 391 to 592 s each on 32 vCPUs (AMD EPYC).", "tests of the perfect cell for a distortion and a moment, by r²SCAN in VASP (108 atoms): 4,659 s on 32 vCPUs (AMD EPYC).", "a single point by r²SCAN at the final settings, and on a denser mesh with its density held, in VASP, 9 runs (108 to 109 atoms): 1,331 to 24,613 s each on 32 vCPUs (AMD EPYC, Intel Xeon).", "a search with the learned potential PET-MAD, 5 runs: 39 to 217 s each on 8 vCPUs (AMD EPYC, Intel Xeon).", "a single point by PBEsol at the final settings, in VASP, 7 runs (108 atoms): 366 to 8,061 s each on 32 vCPUs (AMD EPYC, Intel Xeon).", "a single point by RPBE at the final settings, in VASP, 7 runs (108 atoms): 449 to 10,114 s each on 32 vCPUs (AMD EPYC, Intel Xeon)."]}